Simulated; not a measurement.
{"formula": "La8Cu2Zn", "space_group": "C2/m", "property": "electric field gradients and quadrupole couplings", "method": {"name": "r²SCAN", "program": "dft", "known_error": "In our tests on 74 crystals, 83 quadrupole couplings of various elements lay typically 10% from the measured ones, and within 25% four times in five, though small ones can be far off."}, "notes": ["The gradients are for atoms at rest. Vzz is the tensor's principal value of largest size. A coupling is the size of eQVzz/h, for the isotope's tabulated quadrupole moment Q (Stone, IAEA, INDC(NDS)-0833, 2021). A site's number counts its element's sites in the structure's order."], "caution": "Some of these results are doubtful; see the notes after them.", "structure": {"cell": {"a": 18.738, "b": 5.25, "c": 7.152, "beta": 109.32}, "sites": [["La", "4i", 0.0877, 0, 0.4713], ["La", "4i", 0.1753, 0, 1.0015], ["La", "4i", 0.3061, 0, 0.6586], ["La", "4i", 0.4727, 0, 0.2203], ["Cu", "4i", 0.3256, 0, 0.2711], ["Zn", "2a", 0, 0, 0]], "relaxed_in": "r²SCAN", "starting_structure": "a calculated one from the Alexandria database"}, "values": {"sites": {"La1": {"Vzz_1e21_V_per_m2": -7.76, "asymmetry": 0.8, "isotope": "139La", "quadrupole_coupling_size_MHz": 38.6, "highest_NQR_line_MHz": 7.71}, "La2": {"Vzz_1e21_V_per_m2": -7.51, "asymmetry": 0.32, "isotope": "139La", "quadrupole_coupling_size_MHz": 37.4, "highest_NQR_line_MHz": 7.93}, "La3": {"Vzz_1e21_V_per_m2": 9.13, "asymmetry": 0.34, "isotope": "139La", "quadrupole_coupling_size_MHz": 45.5, "highest_NQR_line_MHz": 9.63}, "La4": {"Vzz_1e21_V_per_m2": -6.59, "asymmetry": 0.45, "isotope": "139La", "quadrupole_coupling_size_MHz": 32.8, "highest_NQR_line_MHz": 6.88}, "Cu": {"Vzz_1e21_V_per_m2": 4.19, "asymmetry": 0.68, "Vzz_axis": "at 20° to its shortest bond (to La)", "isotope": "63Cu", "quadrupole_coupling_size_MHz": 22.3, "highest_NQR_line_MHz": 12.0}, "Zn": {"Vzz_1e21_V_per_m2": -1.66, "asymmetry": 0.14, "isotope": "67Zn", "quadrupole_coupling_size_MHz": 4.91, "highest_NQR_line_MHz": 1.47}}}, "ground_state": {"method": "r²SCAN", "program": "dft", "energy_above_hull_meV_per_atom": 10, "magnetic_order": "none"}, "notes_on_the_results": {"notes": ["By Löwdin's projections, Cu's d orbitals hold 9.65 electrons, and dxy + dx²−y² − (dxz + dyz)/2 − dz² is +0.01, with z along the axis of Vzz. These counts move charge from anions to cations, so they compare only between sites with like neighbours, and to about 0.03 electron. A positive imbalance makes Vzz more positive, but uneven p orbitals, which aren't counted, often outweigh it.", "At La1, La2, La3, La4 and Zn, a coarser mesh of k-points may change the gradient by up to a quarter, or by 0.04 × 10²¹ V/m² where it is small."]}, "run_times": {"this_property": ["r²SCAN single point with electric field gradients, 2 runs (11 atoms): 21 s (315 k-points) and 38 s (576 k-points) on 16 vCPUs (AMD EPYC).", "r²SCAN single point (11 atoms, 315 k-points): 32 s on 16 vCPUs (AMD EPYC).", "Together these used 24 vCPU-minutes."]}}